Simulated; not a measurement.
{"material": "amorphous Sb₅₇Ge₈S₃₅", "family": "selector and phase-change alloys", "design": {"base": "Sb", "second": "Ge", "second_percent": 8, "third": "S", "third_percent": 35, "fourth": null, "fourth_percent": 0}, "nominal_atomic_percent": {"Ge": 8.0, "S": 35.0, "Sb": 57.0}, "method": "One cell of this glass, which learned potentials quenched from the melt and DFT then relaxed. One cell's values scatter about the glass's. The melts were cooled under a load, which was chosen to bring six trial glasses near their measured densities. So fast a quench leaves more disorder than a real glass has, and the composition may really crystallise or unmix. VASP then calculated the cells in r²SCAN+rVV10 at one k-point, without spin. A cell counts as relaxed if no force is over 0.15 eV/Å. A learned potential proposes how the ions follow a strain or a field, and directions in which it slides are pinned. That can leave one cell's modulus a fifth too high. The moduli are Voigt's averages, an upper bound. Neighbours are counted within 0.4 Å of the sum of their covalent radii but not across four-membered rings, and their means are over the atoms. The mean bond length averages each kind of bond's median. The formation energy is from the elements' crystals and molecules, whose runs had their own cutoff and k-meshes, with no correction. The electrons' responses are plain r²SCAN's. The spectrum is of independent electrons on a finer mesh, with the empty bands raised by HSE06's shift. Tauc's line is fitted where α is 100,000 to 400,000 per cm. The index is at 1550 nm, from that spectrum alone. The index leaves out the defects' absorption, below the Tauc gap or under 0.25 eV in r²SCAN. A nearly gapless cell's index can be a fifth from the others'.", "check_against_measurements": {"summary": "Against measurements on chalcogenide films and glasses, this method's mean error, and its root-mean-square error in a change, were: density 3% low and 4% (32 cases, and 1 with no value); Young's modulus 14% low and 20% (32 cases); index 7% high and 11% (18 cases); dielectric constant κ 4% high and 24% (8 cases, and 2 with no value); Tauc gap 22% low and 29% (27 cases). Over amorphous materials of all sorts, they were 1% high and 2% for 50 bond lengths, and 1% high and 13% for 53 coordination numbers. Between like materials the Tauc gap did no better than predicting no change. There were too few cases to judge dielectric constant κ. No formation energy or thermal conductivity was compared.", "properties": {"density": {"bar": "met", "least_change_taken_as_resolved": "10%"}, "Young's modulus": {"bar": "missed, with an error in a change of 20%, against a bar of 13% and 44% for predicting no change", "least_change_taken_as_resolved": "22%"}, "refractive index": {"bar": "missed, with an error in a change of 11%, against a bar of 3.5% and 22% for predicting no change", "least_change_taken_as_resolved": "13%"}, "mean bond length": {"bar": "missed, with an error in a change of 2.7% among films, against a bar of 2% and 22% for predicting no change", "least_change_taken_as_resolved": "4%"}, "mean coordination number": {"bar": "missed, with an error in a change of 13% (15% among films), against a bar of 10% and 69% for predicting no change", "least_change_taken_as_resolved": "17%"}}, "failed": {"Tauc gap, between like materials": "an error in a change of 29%, against a bar of 9% and 24% for predicting no change"}}, "atoms_in_the_cell": {"Ge": 8, "S": 36, "Sb": 58}, "density_g_per_cm3": 4.804, "youngs_modulus_gpa": 24.36, "mean_coordination": 2.784, "mean_bond_length_angstrom": 2.643, "formation_energy_ev_per_atom": -0.059, "bulk_modulus_gpa": 18.115, "shear_modulus_gpa": 9.546, "failures": [], "structure_from_the_learned_potential": {"cubic_cell_side_angstrom": 14.343, "positions_angstrom": {"Ge": [[4.618, 10.093, 2.151], [6.879, 7.629, 1.426], [11.499, 10.269, 14.123], [8.982, 3.269, 4.082], [0.978, 5.289, 11.458], [8.159, 11.832, 0.627], [7.79, 12.869, 6.798], [10.598, 9.301, 8.613]], "S": [[4.892, 2.45, 8.41], [8.33, 6.791, 14.336], [7.433, 2.397, 5.403], [11.612, 12.262, 13.121], [4.926, 14.04, 10.777], [7.823, 3.836, 2.246], [4.444, 3.226, 3.109], [8.014, 7.719, 3.324], [0.213, 6.618, 6.943], [3.786, 6.286, 5.131], [4.332, 12.288, 1.854], [8.492, 4.152, 12.172], [4.533, 0.727, 5.344], [1.8, 7.253, 10.889], [9.972, 10.376, 1.397], [9.787, 11.96, 6.924], [0.883, 4.006, 9.681], [13.528, 9.531, 0.36], [7.36, 13.16, 4.621], [8.759, 13.826, 1.765], [10.699, 8.722, 12.724], [5.918, 9.38, 0.447], [6.107, 11.382, 7.199], [11.768, 7.723, 3.16], [7.683, 0.065, 8.344], [9.619, 5.219, 4.995], [5.104, 6.304, 1.677], [10.593, 1.931, 3.597], [2.683, 9.038, 2.257], [3.133, 10.039, 12.265], [4.905, 2.463, 13.148], [5.788, 9.847, 4.023], [11.165, 7.227, 9.604], [13.286, 5.642, 12.308], [2.335, 4.402, 12.974], [12.074, 10.54, 9.823]], "Sb": [[13.802, 10.618, 3.534], [0.572, 12.597, 1.594], [10.995, 1.12, 6.775], [12.839, 3.075, 7.706], [4.322, 8.192, 8.292], [0.83, 9.85, 8.118], [1.895, 0.395, 2.956], [13.511, 1.344, 12.677], [1.202, 13.292, 5.372], [8.528, 0.588, 12.497], [1.036, 3.591, 0.602], [2.187, 14.086, 13.311], [4.287, 3.149, 5.925], [12.723, 3.835, 13.919], [14.327, 0.656, 9.596], [7.003, 8.547, 7.182], [0.794, 5.936, 2.277], [2.05, 5.235, 7.816], [13.674, 1.741, 2.992], [9.187, 12.147, 12.414], [9.844, 6.118, 2.632], [11.853, 13.732, 8.937], [12.612, 8.543, 11.156], [6.161, 1.325, 3.539], [2.087, 7.897, 4.47], [5.892, 5.144, 3.695], [3.403, 1.512, 11.404], [4.813, 12.717, 13.733], [5.108, 0.037, 8.283], [1.958, 0.657, 7.523], [5.724, 6.974, 11.891], [9.832, 1.338, 0.65], [11.109, 3.852, 9.9], [5.075, 12.004, 4.997], [1.431, 3.05, 6.017], [8.149, 9.81, 9.525], [12.827, 7.169, 0.988], [11.522, 8.832, 6.164], [11.084, 1.206, 11.036], [0.736, 12.652, 11.243], [2.457, 12.035, 9.058], [6.733, 4.918, 13.717], [6.992, 2.917, 10.568], [12.452, 5.496, 6.133], [12.847, 4.515, 3.359], [12.813, 14.153, 4.978], [4.538, 10.411, 10.221], [12.546, 0.091, 0.82], [8.61, 7.312, 10.921], [7.598, 6.007, 8.57], [9.568, 10.541, 4.9], [3.03, 9.864, 6.341], [11.378, 12.146, 3.16], [13.266, 11.147, 6.374], [5.17, 5.126, 9.816], [6.204, 0.806, 0.105], [3.072, 7.725, 12.962], [8.77, 3.362, 8.297]]}}, "structure_relaxed_by_dft": {"cubic_cell_side_angstrom": 14.487, "positions_angstrom": {"Ge": [[4.817, 10.224, 2.158], [6.982, 7.657, 1.387], [11.436, 10.38, 14.26], [9.023, 3.346, 4.158], [0.885, 5.448, 11.584], [8.224, 12.052, 1.272], [7.811, 13.033, 6.888], [10.74, 9.523, 8.766]], "S": [[4.866, 2.439, 8.603], [8.456, 6.808, 14.455], [7.564, 2.338, 5.49], [11.237, 12.314, 13.145], [4.87, 14.188, 10.888], [7.844, 3.712, 2.295], [4.478, 3.293, 3.291], [7.983, 7.755, 3.353], [0.169, 6.581, 6.771], [4.031, 6.426, 5.156], [4.612, 12.421, 1.789], [8.645, 4.194, 12.19], [4.616, 0.815, 5.45], [1.896, 7.32, 10.923], [10.022, 10.424, 1.508], [9.819, 12.112, 6.986], [0.572, 4.198, 9.776], [13.51, 9.625, 0.312], [7.333, 13.271, 4.711], [9.039, 14.119, 2.102], [10.669, 8.787, 12.871], [6.14, 9.5, 0.464], [6.104, 11.554, 7.33], [11.77, 7.864, 3.253], [7.699, 0.058, 8.48], [9.555, 5.339, 5.076], [5.198, 6.321, 1.599], [10.835, 2.218, 3.791], [2.866, 9.181, 2.264], [3.303, 10.091, 12.344], [4.949, 2.521, 13.276], [5.902, 9.984, 4.097], [11.273, 7.401, 9.704], [13.385, 5.846, 12.548], [2.268, 4.493, 13.053], [12.256, 10.671, 10.009]], "Sb": [[13.981, 10.5, 3.629], [0.723, 12.432, 1.838], [11.206, 1.019, 6.671], [12.951, 3.066, 7.574], [4.496, 8.325, 8.361], [0.836, 9.792, 8.216], [2.025, 0.087, 3.025], [13.503, 1.531, 12.629], [1.2, 13.424, 5.516], [8.481, 0.542, 12.811], [1.037, 3.75, 0.61], [2.262, 14.157, 13.53], [4.414, 3.222, 6.052], [12.835, 3.889, 14.071], [0.15, 0.612, 9.767], [7.146, 8.858, 7.292], [0.581, 6.05, 2.291], [1.898, 5.306, 7.961], [13.959, 1.601, 2.679], [8.718, 12.189, 13.036], [9.95, 6.229, 2.747], [12.185, 13.903, 8.912], [12.657, 8.66, 11.401], [6.247, 1.397, 3.585], [2.26, 7.915, 4.414], [5.973, 5.249, 3.685], [3.384, 1.516, 11.606], [4.872, 12.852, 13.776], [5.109, 0.042, 8.374], [2.03, 0.682, 7.6], [5.859, 6.935, 11.994], [9.995, 1.377, 0.685], [11.334, 3.859, 9.826], [5.084, 12.075, 5.102], [1.55, 3.09, 6.135], [8.271, 9.96, 9.746], [12.775, 7.302, 1.016], [11.611, 9.005, 6.297], [11.11, 1.199, 10.969], [0.781, 12.742, 11.44], [2.37, 12.066, 9.128], [6.914, 4.902, 13.806], [7.14, 2.969, 10.546], [12.535, 5.445, 5.971], [12.78, 4.325, 3.23], [13.013, 14.287, 4.81], [4.583, 10.588, 10.273], [12.584, 0.012, 0.487], [8.787, 7.332, 10.922], [7.782, 6.172, 8.5], [9.732, 10.716, 4.929], [3.054, 9.889, 6.424], [11.642, 12.166, 3.146], [13.523, 11.209, 6.433], [5.379, 5.229, 9.777], [6.163, 0.831, 0.117], [3.215, 7.741, 12.984], [8.918, 3.517, 8.305]]}}, "run_times": ["melt and quench on a learned NEP in LAMMPS, and an anneal on PET-MAD-S 1.6, 6 runs (98 to 102 atoms): 950 to 1,384 s each on 4 vCPUs (AMD EPYC).", "r²SCAN+rVV10 relaxation in VASP, 6 runs (98 to 102 atoms): 401 to 1,994 s each on 16 vCPUs (AMD EPYC, Intel Xeon).", "r²SCAN response to a field in VASP, with no result, 3 runs: 49 to 10,507 s each on 16 vCPUs (AMD EPYC, Intel Xeon).", "r²SCAN+rVV10 elastic constants in VASP, 6 runs (98 to 102 atoms): 684 to 1,472 s each on 16 vCPUs (AMD EPYC, Intel Xeon).", "HSE06 levels in VASP, 4 runs (98 to 102 atoms): 137 to 268 s each on 16 vCPUs (AMD EPYC, Intel Xeon).", "r²SCAN optical spectrum in VASP, 4 runs (98 to 102 atoms): 442 to 562 s each on 16 vCPUs (AMD EPYC).", "r²SCAN response to a field in VASP (102 atoms): 11,992 s on 16 vCPUs (AMD EPYC)."]}